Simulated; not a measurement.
{"formula": "HoCrB4", "space_group": "Pbam", "property": "surface energy and work function", "of": {"face": "(2 1 1)", "termination": "HoCrB4, with HoCrB4 at 0.79 Å beneath it as cut"}, "method": {"name": "r²SCAN on a slab", "program": "our DFT code", "known_error": "In our r²SCAN tests on four faces of Fe and Ni, work functions were 0.25 to 1.0 eV too low, and Fe's mean surface energy matched measurement; other magnets' are untested."}, "notes": ["The slab was started in the crystal's magnetic order, and no other was tried at the face.", "The surface stress is rough: in our test on one face of a metal, it went from 0.8 to 1.9 N/m with the mesh and the thickness.", "The moments are sizes, for each element's outermost atoms, however deep those lie. Each is within a sphere whose radius is about 0.4 of its atom's shortest bond, so a change in that bond at the face changes the value by that alone.", "The cut breaks 26.5 Ho–B (2.61 to 2.73 Å), 18.9 Cr–B (2.27 to 2.30 Å), 9.4 Ho–Cr (3.05 to 3.07 Å), 7.6 B–B (1.72 to 1.82 Å), 7.6 Ho–Ho (3.44 to 3.72 Å) and 0.9 Cr–Cr (2.42 Å) bonds per nm², for the two new faces together.", "The slab is bare and stoichiometric. A learned potential (PET-OMat) chose its cut and starting positions, from which r²SCAN relaxed it. A reconstruction may have been missed, and no other thickness was tried.", "The remaining notes are on the crystal's structure and ground state.", "Ho is calculated as trivalent, with its 4f electrons held in the core, so their moment and levels are left out. Its PAW file is pslibrary's, regenerated with an added f projector that was set by agreement with VASP.", "r²SCAN can give a metal moments that are too large, or that the real one lacks, and can choose the wrong order."], "structure": {"cell": {"a": 5.92, "b": 11.447, "c": 3.439}, "sites": [["Ho", "4g", 0.1243, 0.1513, 0], ["Cr", "4g", 0.1265, 0.4172, 0], ["B", "4h", 0.0249, 0.6914, 0.5], ["B", "4h", 0.1134, 0.5467, 0.5], ["B", "4h", 0.1371, 0.9678, 0.5], ["B", "4h", 0.2171, 0.8153, 0.5]], "relaxed_in": "r²SCAN", "starting_structure": "a calculated one from the Materials Project", "slab": {"atoms": 120, "thickness_A": 11.0, "surface_cell": {"a": 9.07, "b": 11.95, "gamma": 77.4}}}, "values": {"surface_energy_J_per_m2": 2.64, "work_function_eV": 4.15, "tensile_surface_stress_averaged_over_directions_N_per_m": 1.4, "outer_atoms_move_out_from_slab_middle_A": {"Ho": 0.07, "B": {"least": -0.24, "greatest": -0.07}, "Cr": -0.06}, "moment_within_spheres_of_topmost_atoms_μB": {"Cr": 2.24}, "their_moment_within_spheres_in_the_crystal_μB": {"Cr": 1.62}}, "ground_state": {"method": "r²SCAN", "program": "our DFT code", "energy_above_hull_meV_per_atom": 0, "magnetic_order_without_4f_moments": "antiferromagnetic"}, "run_times": {"this_property": ["The learned potential PET-OMat, first guess at the structure, which DFT may not use (24 atoms): 10 s on 4 vCPUs (AMD EPYC).", "The learned potential PET-OMat, screening and relaxations of candidate slabs, 4 runs: from 47 s (at most 96 atoms, 1 face) to 4.6 min (at most 96 atoms, 12 faces) on 16 vCPUs (AMD EPYC), summing to 9.4 min.", "Our DFT code, r²SCAN relaxation in a fixed cell, 3 runs (spin-polarised, cell with vacuum): from 74 s (24 atoms, 77 k-points, 6 steps) to 9.9 min (120 atoms, 16 k-points, 5 steps) on 16 vCPUs (AMD EPYC), summing to 14 min.", "Our DFT code, r²SCAN single point, 6 runs (spin-polarised): from 81 s (24 atoms, 880 k-points) to 12 min (120 atoms, 30 k-points, cell with vacuum) on 16 vCPUs (AMD EPYC), summing to 22 min.", "Together these used 12 vCPU-hours.", "These runs were for 3 cuts of its faces together."]}}